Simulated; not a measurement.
{"formula": "CoCl2", "space_group": "R-3m", "property": "relaxed structure and ground state", "method": {"name": "rVV10", "program": "VASP 6.6.1", "in_general": "The crystal is relaxed with density functional theory in VASP, a plane-wave PAW code, using rVV10, a nonlocal van der Waals functional, with spin. DFT starts from a learned potential's guess (PET-MAD or PET-OMat) where that lies near the starting structure, and from the starting structure too where the guess goes far. A few collinear magnetic orders are tried wherever a moment survives, and the relaxation keeps the starting symmetry unless such an order lowers it. All this is at 0 K, for perfectly ordered crystals, without zero-point energy, spin–orbit coupling or a Hubbard U. VASP gives the energies, forces and stresses, and our own optimiser moves the atoms and the cell, with the stress corrected for the finite cutoff.", "caveats": ["This functional's exchange is a GGA's, which makes a magnetic insulator's gap far too narrow, or closes it. In our test rev-vdW-DF2 gave NiCl₂ 1.0 eV, where HSE06 gave 4.2."]}, "notes": ["This functional's exchange is a GGA's, which makes a magnetic insulator's gap far too narrow, or closes it. In our test rev-vdW-DF2 gave NiCl₂ 1.0 eV, where HSE06 gave 4.2."], "structure": {"cell": {"a": 3.56, "c": 16.969}, "sites": [["Co", "3a", 0, 0, 0], ["Cl", "6c", 0, 0, 0.2542]], "relaxed_in": "rVV10", "starting_structure": "a measured one from the Crystallography Open Database", "before_relaxation": {"space_group": "R-3m", "cell": {"a": 3.543, "c": 17.431}, "sites": [["Co", "3a", 0, 0, 0], ["Cl", "6c", 0, 0, 0.25]]}}, "values": {"volume_Å3_per_atom": 20.69, "density_g_per_cm3": 3.47, "formation_energy_eV_per_atom": -0.784, "band_gap_eV": 0.53, "least_direct_gap_eV": 0.57, "magnetic_order": "antiferromagnetic", "net_spin_moment_μB_per_formula_unit": 0.0, "largest_atomic_spin_moment_μB": 2.5}, "measured": ["Measured at an unlisted temperature: a = 3.543 Å and c = 17.431 Å (Zeitschrift für Kristallographie 88, 136, 1934; COD 1011293). Cells that old were often given in kX units, and so may be 0.2% too short. The relaxed volume is 1.7% smaller. In the measured cell, the relaxed fractional coordinates put every atom within 0.08 Å of its measured place."], "notes_on_the_results": {"notes": ["Relaxed CoCl₂: space group R-3m, 3 atoms in the primitive cell, 20.69 Å³ per atom, 3.47 g/cm³", "Neighbours: Co has 6 Cl at 2.45 Å [CoCl₆ octahedron]. Cl has 3 Co at 2.45 Å. The shortest Co–Co distance is 3.56 Å.", "The strongest bonds, judged by their lengths, form layers, and the shortest contact between those is Cl–Cl at 3.61 Å.", "DFT ends in this structure both from the starting structure and from a learned potential's guess.", "Formation energy: −0.784 eV per atom, from ferromagnetic hcp Co (space group P6_3/mmc) and Cl₂ molecules.", "Magnetism: antiferromagnetic, with no net moment. Spins are parallel out to 3.56 Å, and opposed in all of the Co–Co pairs at 6.02 Å and in none at 6.17 Å. The spins form alternating (001) layers, 5.7 Å apart. The moments within atomic spheres, whose radii are about 0.4 of each atom's shortest bond and so grow with it, are Co ±2.50, Cl ±0.17 μB.", "This is the lowest state found from eight collinear starts. On the structure relaxed from parallel spins, rougher runs with fewer k-points give the states these energies in meV per Co, by the share of Co–Co pairs that are opposed: this order (none at 3.56 Å, all at 6.03 Å and none at 6.17 Å), −5.3; 1/3 at 3.56 Å, 5/6 at 6.03 Å and 2/3 at 6.17 Å, −2.0; parallel, 0; 2/3 at 3.56 Å, 1/3 at 6.03 Å and 1/3 at 6.17 Å, +3.4. With each relaxed and with the full k-points, this state lies 5.3 meV per Co below parallel spins. The list leaves out further states, from +4.7 up.", "Band gap (rVV10): 0.53 eV, indirect. The least direct gap is 0.57 eV. That is in the zone of the magnetic cell, which is twice as large as the crystal's primitive cell and folds its bands."]}, "run_times": {"this_calculation": ["VASP, rVV10 single point, 14 runs: from 15 s (3 atoms, 196 k-points, light settings) to 3.8 min (12 atoms, 64 k-points, spin-polarised, light settings) on 16 vCPUs, summing to 17 min.", "The learned potential PET-OMat, finite-difference Hessian to precondition DFT's relaxation, 5 runs: from 7 s to 9 s (both of those: 3 atoms) on 4 vCPUs (AMD EPYC), summing to 39 s.", "VASP, rVV10 relaxation, 5 runs (spin-polarised): from 1.9 min (3 atoms, 196 k-points, 3 steps) to 12 min (3 atoms, 196 k-points, 9 steps) on 16 vCPUs, summing to 21 min.", "VASP, rVV10 single point with band energies (6 atoms, 169 k-points, bands at 134 k-points, spin-polarised): 1.9 min on 16 vCPUs (AMD EPYC).", "Together these used 11 vCPU-hours."]}}